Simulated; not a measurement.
{"fragment": "AlH2(EtCp)", "formula": "AlC7H11", "abbreviations": {"EtCp": "ethylcyclopentadienyl, C7H9"}, "face": "RuAl(110)", "about": "Part of a network of reactions for the thermal atomic layer deposition of RuAl on itself. The slab was cut from the crystal at rev-vdW-DF2's lattice (a = 2.993 Å), and is 6.3 Å thick, with its lowest 50% of atoms held and Al and Ru outermost. In rev-vdW-DF2 its surface energy is 42% above that of the lowest face that was tried, (100), at chemical potentials midway between those of the film's equilibria with its two neighbouring solids. In rev-vdW-DF2's tests of this slab with Cl, CO and an adatom, a finer k-mesh than the energies' moved an energy of adsorption by up to 0.007 eV (0.4%), a wider cell (where the site was the same) by 0.01 eV (0.6%), and more held layers by 0.05 eV (2.7%), where the percentages are of those energies' mean size. The clean slab has no moment in rev-vdW-DF2, but r²SCAN+rVV10 has a magnetic state that is 1 meV an atom lower, which isn't used.", "method": "Plane-wave PAW DFT. rev-vdW-DF2 made the structures and vibrations, from starts that learned potentials proposed, and r²SCAN+rVV10, optB88-vdW and RPBE are single points on those structures. optB88-vdW is close kin to rev-vdW-DF2, so their agreement shows little, and RPBE has no dispersion, so it binds large fragments too weakly. A star marks what is adsorbed. Each fragment is alone in its cell on a clean face, where a film that grows is crowded and rough. Energies are electronic, with no zero-point energy unless they say so. The slab is Al32Ru32, with its lowest 32 atoms held, in a cell of 1.01 nm² by 25 Å, with a dipole correction. Its k-mesh is 2×2 shifted for structures and 3×3 for energies, which are extrapolated from a Gaussian smearing of 0.2 eV. Each energy had a search for lower electronic states. rev-vdW-DF2's also tested for a magnet, and the other methods have spin only where it found one. Free molecules and solids were relaxed in rev-vdW-DF2 too, in cells and meshes of their own, and each method has one cutoff for them and the slab. Atoms count as bonded within 1.22 times the sum of their covalent radii plus 0.1 Å, and hollows of different stacking aren't told apart. Wavenumbers are with the slab held still, so by the reduced mass the stretch of a bond to one of its atoms is too low, by up to about half where that atom is much the lighter.", "search": "The learned potential PET-MAD relaxed 112 starts, which were made by docking it at random sites. It then tried 96 changes to the lowest. Another learned potential relaxed 144 more starts. DFT relaxed 2 of the proposed structures.", "known_errors": ["Against 9 binding energies of H, O and small molecules on Ru, Rh and Ir, derived from measurements, the mean absolute error was 0.33 eV (29% of the mean size) in rev-vdW-DF2, 0.49 (43%) in r²SCAN+rVV10, 0.33 (29%) in optB88-vdW and 0.29 (25%) in RPBE. In rev-vdW-DF2, all of them were too strong. RPBE's error is mostly that of NH₃ and two alkanes, which it binds too weakly or not at all. In rev-vdW-DF2, 7 differences between them of over 0.2 eV (0.61 on average) were 25% off, and 100% had the right sign. So rev-vdW-DF2 missed our pass mark (0.2 eV and 25%, with differences under 50% off and 85% right in sign). Trends between faces are barely tested. No measured case had a halogen, a precursor or a large ligand, or was on Mo or a compound.", "In all 26 whole reactions that were checked against tabulated enthalpies (of metal halides, carbonyls and RuO₄), all four methods put the way from the gaseous precursor to the film too far uphill, by a mean 1.6 to 1.9 eV a molecule (47% to 57% of the mean size). Their spread doesn't show this error, and how it's shared among the steps is unknown.", "A random 75 early fragments were searched again, about three times as hard and from another seed. In rev-vdW-DF2 that found a state over 0.1 eV lower (3% of a mean formation energy) in 6 of them, by at most 0.8 eV. The larger ones among them had had about 50 to 65 starts on PET-MAD, where later ones have 112."], "first_starts_that_became_something_else_on_PET-MAD": {"Al(EtCp)* + 2 H*": 68, "AlH(EtCp)* + H*": 5, "AlH2(cyclo[C(CHCH3)CHCHCHCH])* + H*": 2, "AlH2* + (EtCp)*": 2, "others": 3}, "adsorption_energy_eV": {"reaction": "AlH2(EtCp)(g) → AlH2(EtCp)*", "rev-vdW-DF2": -4.43, "r²SCAN+rVV10": -4.92, "optB88-vdW": -4.16, "RPBE": -2.45, "range": "2.47 eV, 62% of their mean size (0.76 eV without RPBE)", "signs": "agree"}, "formation_energy_eV": {"reaction": "Al(solid) + 7 CH4(g) → AlH2(EtCp)* + 8.5 H2(g)", "rev-vdW-DF2": 3.29, "r²SCAN+rVV10": 3.81, "optB88-vdW": 3.38, "RPBE": 6.2, "range": "2.91 eV, 70% of their mean size (0.52 eV without RPBE)", "signs": "agree"}, "desorption": {"about": "Whole, by detailed balance with an ideal gas, assuming that every collision sticks with no barrier, on 15 sites a nm². It may react sooner. The adsorbate's atoms vibrate harmonically on a rigid slab, with imaginary modes and those under 50 cm⁻¹ raised to that, which understates the entropy of what is loosely bound.", "°C": [200, 300, 400], "rev-vdW-DF2_zero_point_change_on_adsorbing_eV": -0.07, "free_energy_of_adsorption_at_10_Pa_eV": {"rev-vdW-DF2": [-2.98, -2.66, -2.35], "r²SCAN+rVV10": [-3.46, -3.14, -2.83], "optB88-vdW": [-2.7, -2.38, -2.07], "RPBE": [-0.99, -0.67, -0.36]}, "log10_rate_constant_per_s": {"rev-vdW-DF2": [-27.8, -19.6, -13.8], "r²SCAN+rVV10": [-33.0, -23.8, -17.4], "optB88-vdW": [-24.9, -17.1, -11.7], "RPBE": [-6.7, -2.1, 1.1], "range": [26.3, 21.7, 18.5], "range_without_RPBE": [8.1, 6.7, 5.7]}}, "in_rev-vdW-DF2": {"bonded": "Al to 1 Al and 2 Ru; C to 1 Ru (×4); H to 1 Ru (×2)", "bonds_to_the_slab_Å": {"Al1–Ru(s)": [2.45, 2.46], "Al1–Al(s)": [2.56], "C9–Ru(s)": [2.37], "C12–Ru(s)": [2.31], "C14–Ru(s)": [2.23], "C16–Ru(s)": [2.24], "H18–Ru(s)": [1.7], "H19–Ru(s)": [1.7]}, "own_bonds_Å": {"C2–C6": 1.52, "C6–C9": 1.52, "Al1–C10": 2.04, "C9–C10": 1.54, "C10–C12": 1.53, "C12–C14": 1.43, "C9–C16": 1.43, "C14–C16": 1.48, "Al1–H18": 1.89, "Al1–H19": 1.91}, "bader_charge_e": -0.08, "bader_charges_e": {"Al1": 1.85, "C2": 0.03, "C6": 0.06, "C9": -0.11, "C10": -0.61, "C12": -0.14, "C14": -0.15, "C16": -0.15}, "work_function_eV": {"clean": 4.91, "with_it": 3.92}, "d_band_centre_of_the_bonded_atoms_when_clean_eV": -0.83, "largest_move_of_a_slab_atom_Å": 0.22, "wavenumbers_cm-1": "87 105 130 136 169 185 213 229 252 270 281 313 315 338 400 443 551 567 626 717 740 772 775 784 800 840 888 918 953 957 998 1010 1036 1043 1086 1145 1175 1237 1267 1305 1312 1320 1360 1373 1420 1427 1606 1607 2674 2818 2858 2911 2965 3016 3046 3057 3072", "poses_and_their_eV_above_it_on_the_structures_mesh": [["Al to 1 Al and 2 Ru; C to 1 Ru (×4); H to 1 Ru (×2)", 0.0], ["Al to 1 Al and 2 Ru; C to 1 Ru (×4); H to 1 Ru (×2)", 0.2]], "structure_Å": "Al1 0.00 0.00 1.85; C2 0.68 -4.95 3.10; H3 0.39 -5.34 2.09; H4 -0.01 -5.43 3.82; H5 1.70 -5.31 3.31; C6 0.57 -3.44 3.17; H7 0.70 -3.14 4.23; H8 -0.47 -3.14 2.91; C9 1.56 -2.60 2.37; C10 1.52 -1.09 2.67; H11 1.46 -1.00 3.77; C12 2.93 -0.61 2.29; H13 3.29 0.32 2.72; C14 3.78 -1.76 2.18; H15 4.80 -1.79 2.58; C16 2.93 -2.97 2.20; H17 3.33 -3.92 2.57; H18 -1.43 -1.24 1.74; H19 0.80 1.73 1.73; Al(s) 1.25 -0.86 -0.21; Ru(s) 0.35 1.67 0.09; Ru(s) -1.45 -0.86 0.08; Ru(s) 2.07 -3.26 0.15; Ru(s) 3.79 -0.82 0.16"}, "notes_on_the_results": {"doubts": ["It has a ring that lies on the slab, and holds its Al by only one carbon, so it's well on the way to splitting."]}, "run_times": ["a search for a fragment's poses with the learned potential PET-MAD (83 atoms): 1,192 s on 16 vCPUs (Intel Xeon).", "relaxations with a learned potential, and not DFT (83 atoms): 14 s on one shared H100.", "rev-vdW-DF2 relaxation of a slab, 3 runs (64 to 83 atoms): 22 to 221 s each on 16 vCPUs (AMD EPYC, Intel Xeon).", "rev-vdW-DF2 single point on a slab, with a search for lower electronic states, 3 runs (64 to 83 atoms): 15 to 1,495 s each on 16 vCPUs (AMD EPYC, Intel Xeon).", "r²SCAN+rVV10 single point on a slab, with a search for lower electronic states, 2 runs (64 to 83 atoms): 130 to 202 s each on 16 vCPUs (Intel Xeon).", "optB88-vdW single point on a slab, with a search for lower electronic states, 2 runs (64 to 83 atoms): 29 to 57 s each on 16 vCPUs (AMD EPYC).", "RPBE single point on a slab, with a search for lower electronic states, 2 runs (64 to 83 atoms): 24 to 40 s each on 16 vCPUs (AMD EPYC).", "rev-vdW-DF2 force constants of an adsorbate by finite differences in the DFT code, 4 runs (83 atoms): 247 to 2,396 s each on 16 vCPUs (AMD EPYC, Intel Xeon)."]}